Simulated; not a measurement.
{"series": "XPS shifts: pairs of H in oxygen vacancies in amorphous In–Ga–Zn oxides with In:Ga = 1:2", "what_changes": "Zn's share of the cations, and the rate of cooling where the members' names differ in it", "about": "These values are gathered from the members' own records, and the series may have further members that aren't given here. A pair of members is compared in the methods that have both. The methods disagree on it if two put it in opposite orders, each by more than any stated margin, and it's otherwise too close to tell if one is within that margin. Signs are counted likewise. A percentage is null where the mean size is within the margin. Agreement between methods doesn't show that they're right.", "quantities": [{"quantity": "the mean over a film of the Ga 2p shift of the nearest metal to an H on metal at charge +2, with the hole, in eV", "methods_and_checks": ["Plane-wave PAW DFT in VASP 6.6.1, with the potentials In_d, Ga_d_GW, Zn, O and H, at 450 eV, in a periodic amorphous cell of about 72 metal atoms, made self-consistent at the one k-point (¼, ¼, ¼). Each run begins with a rough one in PBEsol, which in a charged cell gives a BRMIX warning, as it starts from neutral atoms. Every run is a single point at a structure that r²SCAN relaxed in our DFT code, in a cell that a learned potential had quenched. A defect's structure is a minimum from a search about one site. It needn't be the lowest there, nor its charge the stable one. The cell has one defect for about 100 O, and a uniform background cancels any charge. Its O are matched to the perfect film's by the least movement, which also names any vacant site, and a distance from the defect is from the nearest of that site and its H. r²SCAN and LAK are meta-GGAs, and HSE06 is a screened hybrid. A shift is a core electron's binding energy, as XPS sees it, less its element's mean in the perfect cell. An initial-state shift has no hole, and is that of the depth of r²SCAN's 1s level, for the metals too. A shift with the hole comes from the cost in total energy of taking an electron from one atom's O 1s, In 3d, Ga 2p or Zn 2p shell and out of the cell, while the valence electrons relax, without spin, and the atoms and the other core electrons are held. That cost less the 1s level's depth is set against its mean over eight O, or two atoms of that metal, drawn at random from the perfect cell, and the difference is added to the initial-state shift. A defect's cell is aligned with the perfect one on the levels of the half of the atoms that lie furthest from the defect. The atoms described are any hydroxyl's O, the nearest metal to any H on metal and, where electrons are trapped, the nearby metal or pair of metals whose spheres gain most s electrons in r²SCAN. Beside an H, those must also match the metals that hold the electrons in our DFT code. If that leaves no O or no metal, the most changed one is added, which is that within 4 Å whose 1s level the defect moves most, up or down. In, Ga and Zn count as bonded to O within 2.65, 2.35 and 2.5 Å, and to H within 2.45, 2.2 and 2.25, and H to O within 1.3. An initial-state shift can have the wrong sign beside a defect: in our first 450 or so defects, r²SCAN's hole added 0.4 to 1.0 eV at a hydroxyl, and took 0.3 to 1.0 eV from a metal with trapped electrons, 0.2 ± 0.1 from a hydride's metal and 0.1 ± 0.2 from an O beside a vacancy. Beside a charged defect that was alone, with no free carriers, the shifts would be roughly 0.2 eV higher for each positive charge and lower for each negative one, which can be 100% of them, and that isn't added. The few drawn atoms leave the zero of the shifts with a hole unsure by about 0.04 eV, or 8% of a shift of 0.5 eV. In five defects' cells, a cutoff of 600 eV or four k-points moved r²SCAN's shifts by at most 0.01 eV, or 2% of their mean size. Between gases, such shifts were within about 5% of those of PySCF with all electrons, though each metal had only two or three gases. No larger cell was tried, and no second code has repeated a film. Against hydroxyls' measured O 1s shifts in eight crystalline hydroxides and oxyhydroxides, r²SCAN's were 14% (0.16 eV) off on average, mostly too small, which passes our bar of 25%. LAK's and HSE06's were 12% off. In amorphous InGaZnO₄, ZnGa₂O₄ and ZnAl₂O₄, seven separations of O 1s from a metal's line, less the same in that metal's own oxide, were 92% (0.23 eV) off in r²SCAN, which misses that bar, though the sources themselves scatter by 0.1 to 0.3 eV. The shifts of metal–metal bonds in GaSe and InSe had the right sign and were 33% too small, but are too few for a test. No shift at a vacancy or a hydride was checked. Sites with no such form, which can be most of them, give no value. Two sites that lead to one form count once, and a quantity is over those that have it in all its methods. The methods share their atoms, so they can agree on a difference that is only the sample's scatter."], "members": [{"member": "In:Ga:Zn = 1:2:0, cooled at 10 K/ps", "note": "Over 8 values, with a standard error of about 0.08. In 1, the form relaxes to another structure in HSE06. In 1, the form leaves a lasting rearrangement of the film.", "r²SCAN": 0.2, "LAK": 0.21, "HSE06": 0.2}, {"member": "In:Ga:Zn = 1:2:1, cooled at 10 K/ps", "note": "Over 4 values, with a standard error of about 0.09. In 1, the form leaves a lasting rearrangement of the film.", "r²SCAN": 0.04, "LAK": 0.03, "HSE06": 0.03}], "agreement": {"margin": 0.12, "all methods": {"on_each_member's_sign": {"agree": 1, "disagree": 0, "too_close_to_tell": 1}, "on_each_pair's_order": {"agree": 1, "disagree": 0}}, "LAK against r²SCAN": {"on_each_member's_sign": {"agree": 1, "disagree": 0, "too_close_to_tell": 1}, "on_each_pair's_order": {"agree": 1, "disagree": 0}, "mean_difference": 0.0, "mean_absolute_difference_as_percent_of_the_mean_size": 8.3, "mean_absolute_difference_in_changes_between_members_as_percent_of_their_mean_size": 12.5}, "HSE06 against r²SCAN": {"on_each_member's_sign": {"agree": 1, "disagree": 0, "too_close_to_tell": 1}, "on_each_pair's_order": {"agree": 1, "disagree": 0}, "mean_difference": -0.005, "mean_absolute_difference_as_percent_of_the_mean_size": 4.2, "mean_absolute_difference_in_changes_between_members_as_percent_of_their_mean_size": 6.3}}}, {"quantity": "the mean over a film of the Ga 2p shift of the nearest metal to an H on metal at charge 0, with the hole, in eV", "methods_and_checks": ["Plane-wave PAW DFT in VASP 6.6.1, with the potentials In_d, Ga_d_GW, Zn, O and H, at 450 eV, in a periodic amorphous cell of about 72 metal atoms, made self-consistent at the one k-point (¼, ¼, ¼). Each run begins with a rough one in PBEsol, which in a charged cell gives a BRMIX warning, as it starts from neutral atoms. Every run is a single point at a structure that r²SCAN relaxed in our DFT code, in a cell that a learned potential had quenched. A defect's structure is a minimum from a search about one site. It needn't be the lowest there, nor its charge the stable one. The cell has one defect for about 100 O, and a uniform background cancels any charge. Its O are matched to the perfect film's by the least movement, which also names any vacant site, and a distance from the defect is from the nearest of that site and its H. r²SCAN and LAK are meta-GGAs, and HSE06 is a screened hybrid. A shift is a core electron's binding energy, as XPS sees it, less its element's mean in the perfect cell. An initial-state shift has no hole, and is that of the depth of r²SCAN's 1s level, for the metals too. A shift with the hole comes from the cost in total energy of taking an electron from one atom's O 1s, In 3d, Ga 2p or Zn 2p shell and out of the cell, while the valence electrons relax, without spin, and the atoms and the other core electrons are held. That cost less the 1s level's depth is set against its mean over eight O, or two atoms of that metal, drawn at random from the perfect cell, and the difference is added to the initial-state shift. A defect's cell is aligned with the perfect one on the levels of the half of the atoms that lie furthest from the defect. The atoms described are any hydroxyl's O, the nearest metal to any H on metal and, where electrons are trapped, the nearby metal or pair of metals whose spheres gain most s electrons in r²SCAN. Beside an H, those must also match the metals that hold the electrons in our DFT code. If that leaves no O or no metal, the most changed one is added, which is that within 4 Å whose 1s level the defect moves most, up or down. In, Ga and Zn count as bonded to O within 2.65, 2.35 and 2.5 Å, and to H within 2.45, 2.2 and 2.25, and H to O within 1.3. An initial-state shift can have the wrong sign beside a defect: in our first 450 or so defects, r²SCAN's hole added 0.4 to 1.0 eV at a hydroxyl, and took 0.3 to 1.0 eV from a metal with trapped electrons, 0.2 ± 0.1 from a hydride's metal and 0.1 ± 0.2 from an O beside a vacancy. Beside a charged defect that was alone, with no free carriers, the shifts would be roughly 0.2 eV higher for each positive charge and lower for each negative one, which can be 100% of them, and that isn't added. The few drawn atoms leave the zero of the shifts with a hole unsure by about 0.04 eV, or 8% of a shift of 0.5 eV. In five defects' cells, a cutoff of 600 eV or four k-points moved r²SCAN's shifts by at most 0.01 eV, or 2% of their mean size. Between gases, such shifts were within about 5% of those of PySCF with all electrons, though each metal had only two or three gases. No larger cell was tried, and no second code has repeated a film. Against hydroxyls' measured O 1s shifts in eight crystalline hydroxides and oxyhydroxides, r²SCAN's were 14% (0.16 eV) off on average, mostly too small, which passes our bar of 25%. LAK's and HSE06's were 12% off. In amorphous InGaZnO₄, ZnGa₂O₄ and ZnAl₂O₄, seven separations of O 1s from a metal's line, less the same in that metal's own oxide, were 92% (0.23 eV) off in r²SCAN, which misses that bar, though the sources themselves scatter by 0.1 to 0.3 eV. The shifts of metal–metal bonds in GaSe and InSe had the right sign and were 33% too small, but are too few for a test. No shift at a vacancy or a hydride was checked. Sites with no such form, which can be most of them, give no value. Two sites that lead to one form count once, and a quantity is over those that have it in all its methods. The methods share their atoms, so they can agree on a difference that is only the sample's scatter."], "members": [{"member": "In:Ga:Zn = 1:2:0, cooled at 10 K/ps", "note": "Over 15 values, with a standard error of about 0.06. In 5, the form leaves a lasting rearrangement of the film.", "r²SCAN": -0.22, "LAK": -0.21, "HSE06": -0.24}, {"member": "In:Ga:Zn = 1:2:1, cooled at 10 K/ps", "note": "Over 9 values, with a standard error of about 0.08. In 3, the form leaves a lasting rearrangement of the film.", "r²SCAN": -0.07, "LAK": -0.08, "HSE06": -0.08}], "agreement": {"margin": 0.11, "all methods": {"on_each_member's_sign": {"agree": 1, "disagree": 0, "too_close_to_tell": 1}, "on_each_pair's_order": {"agree": 1, "disagree": 0}}, "LAK against r²SCAN": {"on_each_member's_sign": {"agree": 1, "disagree": 0, "too_close_to_tell": 1}, "on_each_pair's_order": {"agree": 1, "disagree": 0}, "mean_difference": 0.0, "mean_absolute_difference_as_percent_of_the_mean_size": 6.9, "mean_absolute_difference_in_changes_between_members_as_percent_of_their_mean_size": 13.3}, "HSE06 against r²SCAN": {"on_each_member's_sign": {"agree": 1, "disagree": 0, "too_close_to_tell": 1}, "on_each_pair's_order": {"agree": 1, "disagree": 0}, "mean_difference": -0.015, "mean_absolute_difference_as_percent_of_the_mean_size": 10.3, "mean_absolute_difference_in_changes_between_members_as_percent_of_their_mean_size": 6.7}}}, {"quantity": "the mean over a film of the O 1s shift of a hydroxyl's O at charge +2, with the hole, in eV", "methods_and_checks": ["Plane-wave PAW DFT in VASP 6.6.1, with the potentials In_d, Ga_d_GW, Zn, O and H, at 450 eV, in a periodic amorphous cell of about 72 metal atoms, made self-consistent at the one k-point (¼, ¼, ¼). Each run begins with a rough one in PBEsol, which in a charged cell gives a BRMIX warning, as it starts from neutral atoms. Every run is a single point at a structure that r²SCAN relaxed in our DFT code, in a cell that a learned potential had quenched. A defect's structure is a minimum from a search about one site. It needn't be the lowest there, nor its charge the stable one. The cell has one defect for about 100 O, and a uniform background cancels any charge. Its O are matched to the perfect film's by the least movement, which also names any vacant site, and a distance from the defect is from the nearest of that site and its H. r²SCAN and LAK are meta-GGAs, and HSE06 is a screened hybrid. A shift is a core electron's binding energy, as XPS sees it, less its element's mean in the perfect cell. An initial-state shift has no hole, and is that of the depth of r²SCAN's 1s level, for the metals too. A shift with the hole comes from the cost in total energy of taking an electron from one atom's O 1s, In 3d, Ga 2p or Zn 2p shell and out of the cell, while the valence electrons relax, without spin, and the atoms and the other core electrons are held. That cost less the 1s level's depth is set against its mean over eight O, or two atoms of that metal, drawn at random from the perfect cell, and the difference is added to the initial-state shift. A defect's cell is aligned with the perfect one on the levels of the half of the atoms that lie furthest from the defect. The atoms described are any hydroxyl's O, the nearest metal to any H on metal and, where electrons are trapped, the nearby metal or pair of metals whose spheres gain most s electrons in r²SCAN. Beside an H, those must also match the metals that hold the electrons in our DFT code. If that leaves no O or no metal, the most changed one is added, which is that within 4 Å whose 1s level the defect moves most, up or down. In, Ga and Zn count as bonded to O within 2.65, 2.35 and 2.5 Å, and to H within 2.45, 2.2 and 2.25, and H to O within 1.3. An initial-state shift can have the wrong sign beside a defect: in our first 450 or so defects, r²SCAN's hole added 0.4 to 1.0 eV at a hydroxyl, and took 0.3 to 1.0 eV from a metal with trapped electrons, 0.2 ± 0.1 from a hydride's metal and 0.1 ± 0.2 from an O beside a vacancy. Beside a charged defect that was alone, with no free carriers, the shifts would be roughly 0.2 eV higher for each positive charge and lower for each negative one, which can be 100% of them, and that isn't added. The few drawn atoms leave the zero of the shifts with a hole unsure by about 0.04 eV, or 8% of a shift of 0.5 eV. In five defects' cells, a cutoff of 600 eV or four k-points moved r²SCAN's shifts by at most 0.01 eV, or 2% of their mean size. Between gases, such shifts were within about 5% of those of PySCF with all electrons, though each metal had only two or three gases. No larger cell was tried, and no second code has repeated a film. Against hydroxyls' measured O 1s shifts in eight crystalline hydroxides and oxyhydroxides, r²SCAN's were 14% (0.16 eV) off on average, mostly too small, which passes our bar of 25%. LAK's and HSE06's were 12% off. In amorphous InGaZnO₄, ZnGa₂O₄ and ZnAl₂O₄, seven separations of O 1s from a metal's line, less the same in that metal's own oxide, were 92% (0.23 eV) off in r²SCAN, which misses that bar, though the sources themselves scatter by 0.1 to 0.3 eV. The shifts of metal–metal bonds in GaSe and InSe had the right sign and were 33% too small, but are too few for a test. No shift at a vacancy or a hydride was checked. Sites with no such form, which can be most of them, give no value. Two sites that lead to one form count once, and a quantity is over those that have it in all its methods. The methods share their atoms, so they can agree on a difference that is only the sample's scatter."], "members": [{"member": "In:Ga:Zn = 1:2:0, cooled at 10 K/ps", "note": "Over 8 values, with a standard error of about 0.15. In 1, the form relaxes to another structure in HSE06. In 1, the form leaves a lasting rearrangement of the film.", "r²SCAN": 1.26, "LAK": 1.38, "HSE06": 1.26}, {"member": "In:Ga:Zn = 1:2:1, cooled at 10 K/ps", "note": "Over 8 values, with a standard error of about 0.15. In 2, the form leaves a lasting rearrangement of the film.", "r²SCAN": 1.47, "LAK": 1.6, "HSE06": 1.49}], "agreement": {"margin": 0.21, "all methods": {"on_each_member's_sign": {"agree": 2, "disagree": 0}, "on_each_pair's_order": {"agree": 0, "disagree": 0, "too_close_to_tell": 1}}, "LAK against r²SCAN": {"on_each_member's_sign": {"agree": 2, "disagree": 0}, "on_each_pair's_order": {"agree": 0, "disagree": 0, "too_close_to_tell": 1}, "mean_difference": 0.125, "mean_absolute_difference_as_percent_of_the_mean_size": 9.2, "mean_absolute_difference_in_changes_between_members_as_percent_of_their_mean_size": null}, "HSE06 against r²SCAN": {"on_each_member's_sign": {"agree": 2, "disagree": 0}, "on_each_pair's_order": {"agree": 0, "disagree": 0, "too_close_to_tell": 1}, "mean_difference": 0.01, "mean_absolute_difference_as_percent_of_the_mean_size": 0.7, "mean_absolute_difference_in_changes_between_members_as_percent_of_their_mean_size": null}}}, {"quantity": "the mean over a film of the O 1s shift of the most changed O within 4 Å at charge 0, with the hole, in eV", "methods_and_checks": ["Plane-wave PAW DFT in VASP 6.6.1, with the potentials In_d, Ga_d_GW, Zn, O and H, at 450 eV, in a periodic amorphous cell of about 72 metal atoms, made self-consistent at the one k-point (¼, ¼, ¼). Each run begins with a rough one in PBEsol, which in a charged cell gives a BRMIX warning, as it starts from neutral atoms. Every run is a single point at a structure that r²SCAN relaxed in our DFT code, in a cell that a learned potential had quenched. A defect's structure is a minimum from a search about one site. It needn't be the lowest there, nor its charge the stable one. The cell has one defect for about 100 O, and a uniform background cancels any charge. Its O are matched to the perfect film's by the least movement, which also names any vacant site, and a distance from the defect is from the nearest of that site and its H. r²SCAN and LAK are meta-GGAs, and HSE06 is a screened hybrid. A shift is a core electron's binding energy, as XPS sees it, less its element's mean in the perfect cell. An initial-state shift has no hole, and is that of the depth of r²SCAN's 1s level, for the metals too. A shift with the hole comes from the cost in total energy of taking an electron from one atom's O 1s, In 3d, Ga 2p or Zn 2p shell and out of the cell, while the valence electrons relax, without spin, and the atoms and the other core electrons are held. That cost less the 1s level's depth is set against its mean over eight O, or two atoms of that metal, drawn at random from the perfect cell, and the difference is added to the initial-state shift. A defect's cell is aligned with the perfect one on the levels of the half of the atoms that lie furthest from the defect. The atoms described are any hydroxyl's O, the nearest metal to any H on metal and, where electrons are trapped, the nearby metal or pair of metals whose spheres gain most s electrons in r²SCAN. Beside an H, those must also match the metals that hold the electrons in our DFT code. If that leaves no O or no metal, the most changed one is added, which is that within 4 Å whose 1s level the defect moves most, up or down. In, Ga and Zn count as bonded to O within 2.65, 2.35 and 2.5 Å, and to H within 2.45, 2.2 and 2.25, and H to O within 1.3. An initial-state shift can have the wrong sign beside a defect: in our first 450 or so defects, r²SCAN's hole added 0.4 to 1.0 eV at a hydroxyl, and took 0.3 to 1.0 eV from a metal with trapped electrons, 0.2 ± 0.1 from a hydride's metal and 0.1 ± 0.2 from an O beside a vacancy. Beside a charged defect that was alone, with no free carriers, the shifts would be roughly 0.2 eV higher for each positive charge and lower for each negative one, which can be 100% of them, and that isn't added. The few drawn atoms leave the zero of the shifts with a hole unsure by about 0.04 eV, or 8% of a shift of 0.5 eV. In five defects' cells, a cutoff of 600 eV or four k-points moved r²SCAN's shifts by at most 0.01 eV, or 2% of their mean size. Between gases, such shifts were within about 5% of those of PySCF with all electrons, though each metal had only two or three gases. No larger cell was tried, and no second code has repeated a film. Against hydroxyls' measured O 1s shifts in eight crystalline hydroxides and oxyhydroxides, r²SCAN's were 14% (0.16 eV) off on average, mostly too small, which passes our bar of 25%. LAK's and HSE06's were 12% off. In amorphous InGaZnO₄, ZnGa₂O₄ and ZnAl₂O₄, seven separations of O 1s from a metal's line, less the same in that metal's own oxide, were 92% (0.23 eV) off in r²SCAN, which misses that bar, though the sources themselves scatter by 0.1 to 0.3 eV. The shifts of metal–metal bonds in GaSe and InSe had the right sign and were 33% too small, but are too few for a test. No shift at a vacancy or a hydride was checked. Sites with no such form, which can be most of them, give no value. Two sites that lead to one form count once, and a quantity is over those that have it in all its methods. The methods share their atoms, so they can agree on a difference that is only the sample's scatter."], "members": [{"member": "In:Ga:Zn = 1:2:0, cooled at 10 K/ps", "note": "Over 8 values, with a standard error of about 0.17. In 3, the form leaves a lasting rearrangement of the film.", "r²SCAN": -0.24, "LAK": -0.26, "HSE06": -0.25}, {"member": "In:Ga:Zn = 1:2:1, cooled at 10 K/ps", "note": "Over 8 values, with a standard error of about 0.14. In 3, the form leaves a lasting rearrangement of the film.", "r²SCAN": -0.34, "LAK": -0.34, "HSE06": -0.35}], "agreement": {"margin": 0.24, "all methods": {"on_each_member's_sign": {"agree": 1, "disagree": 0, "too_close_to_tell": 1}, "on_each_pair's_order": {"agree": 0, "disagree": 0, "too_close_to_tell": 1}}, "LAK against r²SCAN": {"on_each_member's_sign": {"agree": 1, "disagree": 0, "too_close_to_tell": 1}, "on_each_pair's_order": {"agree": 0, "disagree": 0, "too_close_to_tell": 1}, "mean_difference": -0.01, "mean_absolute_difference_as_percent_of_the_mean_size": 3.4, "mean_absolute_difference_in_changes_between_members_as_percent_of_their_mean_size": null}, "HSE06 against r²SCAN": {"on_each_member's_sign": {"agree": 1, "disagree": 0, "too_close_to_tell": 1}, "on_each_pair's_order": {"agree": 0, "disagree": 0, "too_close_to_tell": 1}, "mean_difference": -0.01, "mean_absolute_difference_as_percent_of_the_mean_size": 3.4, "mean_absolute_difference_in_changes_between_members_as_percent_of_their_mean_size": null}}}, {"quantity": "the mean over a film of the change from the perfect film in the mean initial-state shift of the O other than a hydroxyl's within 4 Å of the defect at charge +2, in eV", "methods_and_checks": ["Plane-wave PAW DFT in VASP 6.6.1, with the potentials In_d, Ga_d_GW, Zn, O and H, at 450 eV, in a periodic amorphous cell of about 72 metal atoms, made self-consistent at the one k-point (¼, ¼, ¼). Each run begins with a rough one in PBEsol, which in a charged cell gives a BRMIX warning, as it starts from neutral atoms. Every run is a single point at a structure that r²SCAN relaxed in our DFT code, in a cell that a learned potential had quenched. A defect's structure is a minimum from a search about one site. It needn't be the lowest there, nor its charge the stable one. The cell has one defect for about 100 O, and a uniform background cancels any charge. Its O are matched to the perfect film's by the least movement, which also names any vacant site, and a distance from the defect is from the nearest of that site and its H. r²SCAN and LAK are meta-GGAs, and HSE06 is a screened hybrid. A shift is a core electron's binding energy, as XPS sees it, less its element's mean in the perfect cell. An initial-state shift has no hole, and is that of the depth of r²SCAN's 1s level, for the metals too. A shift with the hole comes from the cost in total energy of taking an electron from one atom's O 1s, In 3d, Ga 2p or Zn 2p shell and out of the cell, while the valence electrons relax, without spin, and the atoms and the other core electrons are held. That cost less the 1s level's depth is set against its mean over eight O, or two atoms of that metal, drawn at random from the perfect cell, and the difference is added to the initial-state shift. A defect's cell is aligned with the perfect one on the levels of the half of the atoms that lie furthest from the defect. The atoms described are any hydroxyl's O, the nearest metal to any H on metal and, where electrons are trapped, the nearby metal or pair of metals whose spheres gain most s electrons in r²SCAN. Beside an H, those must also match the metals that hold the electrons in our DFT code. If that leaves no O or no metal, the most changed one is added, which is that within 4 Å whose 1s level the defect moves most, up or down. In, Ga and Zn count as bonded to O within 2.65, 2.35 and 2.5 Å, and to H within 2.45, 2.2 and 2.25, and H to O within 1.3. An initial-state shift can have the wrong sign beside a defect: in our first 450 or so defects, r²SCAN's hole added 0.4 to 1.0 eV at a hydroxyl, and took 0.3 to 1.0 eV from a metal with trapped electrons, 0.2 ± 0.1 from a hydride's metal and 0.1 ± 0.2 from an O beside a vacancy. Beside a charged defect that was alone, with no free carriers, the shifts would be roughly 0.2 eV higher for each positive charge and lower for each negative one, which can be 100% of them, and that isn't added. The few drawn atoms leave the zero of the shifts with a hole unsure by about 0.04 eV, or 8% of a shift of 0.5 eV. In five defects' cells, a cutoff of 600 eV or four k-points moved r²SCAN's shifts by at most 0.01 eV, or 2% of their mean size. Between gases, such shifts were within about 5% of those of PySCF with all electrons, though each metal had only two or three gases. No larger cell was tried, and no second code has repeated a film. Against hydroxyls' measured O 1s shifts in eight crystalline hydroxides and oxyhydroxides, r²SCAN's were 14% (0.16 eV) off on average, mostly too small, which passes our bar of 25%. LAK's and HSE06's were 12% off. In amorphous InGaZnO₄, ZnGa₂O₄ and ZnAl₂O₄, seven separations of O 1s from a metal's line, less the same in that metal's own oxide, were 92% (0.23 eV) off in r²SCAN, which misses that bar, though the sources themselves scatter by 0.1 to 0.3 eV. The shifts of metal–metal bonds in GaSe and InSe had the right sign and were 33% too small, but are too few for a test. No shift at a vacancy or a hydride was checked. Sites with no such form, which can be most of them, give no value. Two sites that lead to one form count once, and a quantity is over those that have it in all its methods. The methods share their atoms, so they can agree on a difference that is only the sample's scatter."], "members": [{"member": "In:Ga:Zn = 1:2:0, cooled at 10 K/ps", "note": "Over 8 values, with a standard error of about 0.02. In 1, the form relaxes to another structure in HSE06. In 1, the form leaves a lasting rearrangement of the film.", "r²SCAN": 0.15}, {"member": "In:Ga:Zn = 1:2:1, cooled at 10 K/ps", "note": "Over 8 values, with a standard error of about 0.03. In 2, the form leaves a lasting rearrangement of the film.", "r²SCAN": 0.19}]}, {"quantity": "the mean over a film of the change from the perfect film in the mean initial-state shift of the O within 4 Å of the defect at charge 0, in eV", "methods_and_checks": ["Plane-wave PAW DFT in VASP 6.6.1, with the potentials In_d, Ga_d_GW, Zn, O and H, at 450 eV, in a periodic amorphous cell of about 72 metal atoms, made self-consistent at the one k-point (¼, ¼, ¼). Each run begins with a rough one in PBEsol, which in a charged cell gives a BRMIX warning, as it starts from neutral atoms. Every run is a single point at a structure that r²SCAN relaxed in our DFT code, in a cell that a learned potential had quenched. A defect's structure is a minimum from a search about one site. It needn't be the lowest there, nor its charge the stable one. The cell has one defect for about 100 O, and a uniform background cancels any charge. Its O are matched to the perfect film's by the least movement, which also names any vacant site, and a distance from the defect is from the nearest of that site and its H. r²SCAN and LAK are meta-GGAs, and HSE06 is a screened hybrid. A shift is a core electron's binding energy, as XPS sees it, less its element's mean in the perfect cell. An initial-state shift has no hole, and is that of the depth of r²SCAN's 1s level, for the metals too. A shift with the hole comes from the cost in total energy of taking an electron from one atom's O 1s, In 3d, Ga 2p or Zn 2p shell and out of the cell, while the valence electrons relax, without spin, and the atoms and the other core electrons are held. That cost less the 1s level's depth is set against its mean over eight O, or two atoms of that metal, drawn at random from the perfect cell, and the difference is added to the initial-state shift. A defect's cell is aligned with the perfect one on the levels of the half of the atoms that lie furthest from the defect. The atoms described are any hydroxyl's O, the nearest metal to any H on metal and, where electrons are trapped, the nearby metal or pair of metals whose spheres gain most s electrons in r²SCAN. Beside an H, those must also match the metals that hold the electrons in our DFT code. If that leaves no O or no metal, the most changed one is added, which is that within 4 Å whose 1s level the defect moves most, up or down. In, Ga and Zn count as bonded to O within 2.65, 2.35 and 2.5 Å, and to H within 2.45, 2.2 and 2.25, and H to O within 1.3. An initial-state shift can have the wrong sign beside a defect: in our first 450 or so defects, r²SCAN's hole added 0.4 to 1.0 eV at a hydroxyl, and took 0.3 to 1.0 eV from a metal with trapped electrons, 0.2 ± 0.1 from a hydride's metal and 0.1 ± 0.2 from an O beside a vacancy. Beside a charged defect that was alone, with no free carriers, the shifts would be roughly 0.2 eV higher for each positive charge and lower for each negative one, which can be 100% of them, and that isn't added. The few drawn atoms leave the zero of the shifts with a hole unsure by about 0.04 eV, or 8% of a shift of 0.5 eV. In five defects' cells, a cutoff of 600 eV or four k-points moved r²SCAN's shifts by at most 0.01 eV, or 2% of their mean size. Between gases, such shifts were within about 5% of those of PySCF with all electrons, though each metal had only two or three gases. No larger cell was tried, and no second code has repeated a film. Against hydroxyls' measured O 1s shifts in eight crystalline hydroxides and oxyhydroxides, r²SCAN's were 14% (0.16 eV) off on average, mostly too small, which passes our bar of 25%. LAK's and HSE06's were 12% off. In amorphous InGaZnO₄, ZnGa₂O₄ and ZnAl₂O₄, seven separations of O 1s from a metal's line, less the same in that metal's own oxide, were 92% (0.23 eV) off in r²SCAN, which misses that bar, though the sources themselves scatter by 0.1 to 0.3 eV. The shifts of metal–metal bonds in GaSe and InSe had the right sign and were 33% too small, but are too few for a test. No shift at a vacancy or a hydride was checked. Sites with no such form, which can be most of them, give no value. Two sites that lead to one form count once, and a quantity is over those that have it in all its methods. The methods share their atoms, so they can agree on a difference that is only the sample's scatter."], "members": [{"member": "In:Ga:Zn = 1:2:0, cooled at 10 K/ps", "note": "Over 8 values, with a standard error of about 0.03. In 3, the form leaves a lasting rearrangement of the film.", "r²SCAN": -0.06}, {"member": "In:Ga:Zn = 1:2:1, cooled at 10 K/ps", "note": "Over 8 values, with a standard error of about 0.02. In 3, the form leaves a lasting rearrangement of the film.", "r²SCAN": 0.01}]}, {"quantity": "the mean over a film of the change from the perfect film in the number of the cell's O other than a hydroxyl's with an initial-state shift of over +0.8 eV at charge +2", "methods_and_checks": ["Plane-wave PAW DFT in VASP 6.6.1, with the potentials In_d, Ga_d_GW, Zn, O and H, at 450 eV, in a periodic amorphous cell of about 72 metal atoms, made self-consistent at the one k-point (¼, ¼, ¼). Each run begins with a rough one in PBEsol, which in a charged cell gives a BRMIX warning, as it starts from neutral atoms. Every run is a single point at a structure that r²SCAN relaxed in our DFT code, in a cell that a learned potential had quenched. A defect's structure is a minimum from a search about one site. It needn't be the lowest there, nor its charge the stable one. The cell has one defect for about 100 O, and a uniform background cancels any charge. Its O are matched to the perfect film's by the least movement, which also names any vacant site, and a distance from the defect is from the nearest of that site and its H. r²SCAN and LAK are meta-GGAs, and HSE06 is a screened hybrid. A shift is a core electron's binding energy, as XPS sees it, less its element's mean in the perfect cell. An initial-state shift has no hole, and is that of the depth of r²SCAN's 1s level, for the metals too. A shift with the hole comes from the cost in total energy of taking an electron from one atom's O 1s, In 3d, Ga 2p or Zn 2p shell and out of the cell, while the valence electrons relax, without spin, and the atoms and the other core electrons are held. That cost less the 1s level's depth is set against its mean over eight O, or two atoms of that metal, drawn at random from the perfect cell, and the difference is added to the initial-state shift. A defect's cell is aligned with the perfect one on the levels of the half of the atoms that lie furthest from the defect. The atoms described are any hydroxyl's O, the nearest metal to any H on metal and, where electrons are trapped, the nearby metal or pair of metals whose spheres gain most s electrons in r²SCAN. Beside an H, those must also match the metals that hold the electrons in our DFT code. If that leaves no O or no metal, the most changed one is added, which is that within 4 Å whose 1s level the defect moves most, up or down. In, Ga and Zn count as bonded to O within 2.65, 2.35 and 2.5 Å, and to H within 2.45, 2.2 and 2.25, and H to O within 1.3. An initial-state shift can have the wrong sign beside a defect: in our first 450 or so defects, r²SCAN's hole added 0.4 to 1.0 eV at a hydroxyl, and took 0.3 to 1.0 eV from a metal with trapped electrons, 0.2 ± 0.1 from a hydride's metal and 0.1 ± 0.2 from an O beside a vacancy. Beside a charged defect that was alone, with no free carriers, the shifts would be roughly 0.2 eV higher for each positive charge and lower for each negative one, which can be 100% of them, and that isn't added. The few drawn atoms leave the zero of the shifts with a hole unsure by about 0.04 eV, or 8% of a shift of 0.5 eV. In five defects' cells, a cutoff of 600 eV or four k-points moved r²SCAN's shifts by at most 0.01 eV, or 2% of their mean size. Between gases, such shifts were within about 5% of those of PySCF with all electrons, though each metal had only two or three gases. No larger cell was tried, and no second code has repeated a film. Against hydroxyls' measured O 1s shifts in eight crystalline hydroxides and oxyhydroxides, r²SCAN's were 14% (0.16 eV) off on average, mostly too small, which passes our bar of 25%. LAK's and HSE06's were 12% off. In amorphous InGaZnO₄, ZnGa₂O₄ and ZnAl₂O₄, seven separations of O 1s from a metal's line, less the same in that metal's own oxide, were 92% (0.23 eV) off in r²SCAN, which misses that bar, though the sources themselves scatter by 0.1 to 0.3 eV. The shifts of metal–metal bonds in GaSe and InSe had the right sign and were 33% too small, but are too few for a test. No shift at a vacancy or a hydride was checked. Sites with no such form, which can be most of them, give no value. Two sites that lead to one form count once, and a quantity is over those that have it in all its methods. The methods share their atoms, so they can agree on a difference that is only the sample's scatter."], "members": [{"member": "In:Ga:Zn = 1:2:0, cooled at 10 K/ps", "note": "Over 8 values, with a standard error of about 0.56. In 1, the form relaxes to another structure in HSE06. In 1, the form leaves a lasting rearrangement of the film.", "r²SCAN": 1.25}, {"member": "In:Ga:Zn = 1:2:1, cooled at 10 K/ps", "note": "Over 8 values, with a standard error of about 0.42. In 2, the form leaves a lasting rearrangement of the film.", "r²SCAN": 1.5}]}, {"quantity": "the mean over a film of the change from the perfect film in the number of the cell's O with an initial-state shift of over +0.8 eV at charge 0", "methods_and_checks": ["Plane-wave PAW DFT in VASP 6.6.1, with the potentials In_d, Ga_d_GW, Zn, O and H, at 450 eV, in a periodic amorphous cell of about 72 metal atoms, made self-consistent at the one k-point (¼, ¼, ¼). Each run begins with a rough one in PBEsol, which in a charged cell gives a BRMIX warning, as it starts from neutral atoms. Every run is a single point at a structure that r²SCAN relaxed in our DFT code, in a cell that a learned potential had quenched. A defect's structure is a minimum from a search about one site. It needn't be the lowest there, nor its charge the stable one. The cell has one defect for about 100 O, and a uniform background cancels any charge. Its O are matched to the perfect film's by the least movement, which also names any vacant site, and a distance from the defect is from the nearest of that site and its H. r²SCAN and LAK are meta-GGAs, and HSE06 is a screened hybrid. A shift is a core electron's binding energy, as XPS sees it, less its element's mean in the perfect cell. An initial-state shift has no hole, and is that of the depth of r²SCAN's 1s level, for the metals too. A shift with the hole comes from the cost in total energy of taking an electron from one atom's O 1s, In 3d, Ga 2p or Zn 2p shell and out of the cell, while the valence electrons relax, without spin, and the atoms and the other core electrons are held. That cost less the 1s level's depth is set against its mean over eight O, or two atoms of that metal, drawn at random from the perfect cell, and the difference is added to the initial-state shift. A defect's cell is aligned with the perfect one on the levels of the half of the atoms that lie furthest from the defect. The atoms described are any hydroxyl's O, the nearest metal to any H on metal and, where electrons are trapped, the nearby metal or pair of metals whose spheres gain most s electrons in r²SCAN. Beside an H, those must also match the metals that hold the electrons in our DFT code. If that leaves no O or no metal, the most changed one is added, which is that within 4 Å whose 1s level the defect moves most, up or down. In, Ga and Zn count as bonded to O within 2.65, 2.35 and 2.5 Å, and to H within 2.45, 2.2 and 2.25, and H to O within 1.3. An initial-state shift can have the wrong sign beside a defect: in our first 450 or so defects, r²SCAN's hole added 0.4 to 1.0 eV at a hydroxyl, and took 0.3 to 1.0 eV from a metal with trapped electrons, 0.2 ± 0.1 from a hydride's metal and 0.1 ± 0.2 from an O beside a vacancy. Beside a charged defect that was alone, with no free carriers, the shifts would be roughly 0.2 eV higher for each positive charge and lower for each negative one, which can be 100% of them, and that isn't added. The few drawn atoms leave the zero of the shifts with a hole unsure by about 0.04 eV, or 8% of a shift of 0.5 eV. In five defects' cells, a cutoff of 600 eV or four k-points moved r²SCAN's shifts by at most 0.01 eV, or 2% of their mean size. Between gases, such shifts were within about 5% of those of PySCF with all electrons, though each metal had only two or three gases. No larger cell was tried, and no second code has repeated a film. Against hydroxyls' measured O 1s shifts in eight crystalline hydroxides and oxyhydroxides, r²SCAN's were 14% (0.16 eV) off on average, mostly too small, which passes our bar of 25%. LAK's and HSE06's were 12% off. In amorphous InGaZnO₄, ZnGa₂O₄ and ZnAl₂O₄, seven separations of O 1s from a metal's line, less the same in that metal's own oxide, were 92% (0.23 eV) off in r²SCAN, which misses that bar, though the sources themselves scatter by 0.1 to 0.3 eV. The shifts of metal–metal bonds in GaSe and InSe had the right sign and were 33% too small, but are too few for a test. No shift at a vacancy or a hydride was checked. Sites with no such form, which can be most of them, give no value. Two sites that lead to one form count once, and a quantity is over those that have it in all its methods. The methods share their atoms, so they can agree on a difference that is only the sample's scatter."], "members": [{"member": "In:Ga:Zn = 1:2:0, cooled at 10 K/ps", "note": "Over 8 values, with a standard error of about 0.33. In 3, the form leaves a lasting rearrangement of the film.", "r²SCAN": -0.38}, {"member": "In:Ga:Zn = 1:2:1, cooled at 10 K/ps", "note": "Over 8 values, with a standard error of about 0.38. In 3, the form leaves a lasting rearrangement of the film.", "r²SCAN": 0.0}]}]}